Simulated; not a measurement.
{"formula": "YSnTe3", "space_group": "C2/m", "property": "orbital make-up of the electronic states", "method": {"name": "r²SCAN+rVV10, with Löwdin's projections of the states", "program": "our DFT code", "known_error": "In our tests on 61 crystals, our DFT code and VASP agreed within 0.05 eV on a centre and 1 point on a share nine times in ten, but another choice of orbitals often changes a share by 10 to 60% of itself, and typically moves a centre by 0.1 eV, or by 0.3 for an early metal's d and 0.7 for a metal's p."}, "notes": ["Our DFT code projects the states on free atoms' orbitals, made orthogonal by Löwdin's method, and our own script averages over energy, so counts and shares are approximate.", "A shell's centre is the mean energy of the middle 80% of its filled states, over all its element's atoms, and its marks are the means around their 10% and 90% points. Its count includes its share of the bonds, so a formally empty shell has one too.", "Energies are from the Fermi level, and states are counted down to −17 eV. A shell may have gaps between its marks, so its centre is a mean and needn't be a level. Weight in a distant band can pull a mark far out, and the centre too.", "Densities of states are of both spins, and are converged to about 5%, except beside narrow peaks and in dips. Those at the Fermi level are averaged over about 0.1 eV, so beside a steep edge they take in its tail.", "The rest of the states lies in shells that aren't named, such as most elements' outer s, or in no orbital, as between the atoms. Most metals' empty p shells aren't projected on, so their neighbours' counts and shares take in part of that weight.", "The d shell of Y is wide enough to take in part of the neighbours' states, so its weight in the filled states and at the Fermi level can be too high.", "These states are calculated without spin–orbit coupling, which would split Sn 5p and Te 5p."], "caution": "The crystal's structure or ground state is in some doubt; see the notes after the results.", "values": {"filled_shells": {"Y 4d": {"electrons_per_atom": 1.9, "centre_eV": null, "lower_mark_eV": null, "upper_mark_eV": -1.2}, "Sn 5s": {"electrons_per_atom": 1.8, "centre_eV": -6.46, "lower_mark_eV": -9.8, "upper_mark_eV": -1.2}, "Sn 5p": {"electrons_per_atom": 2.0, "centre_eV": null, "lower_mark_eV": null, "upper_mark_eV": -1.4}, "Te 5s": {"electrons_per_atom": 1.8, "centre_eV": -11.28, "lower_mark_eV": -12.7, "upper_mark_eV": -8.8}, "Te 5p": {"electrons_per_atom": 4.4, "centre_eV": -2.78, "lower_mark_eV": -5.1, "upper_mark_eV": -1.1}}, "states_at_the_fermi_level_per_eV_per_atom": 0.06, "mean_states_per_eV_per_atom_in_ranges_from_the_fermi_level": {"−1.5 to 0 eV": 0.42, "−0.3 to 0 eV": 0.071, "0 to 0.3 eV": 0.047, "0 to 1.5 eV": 0.29}, "shares_at_the_fermi_level_percent": {"Te 5p": 57, "Y 4d": 15, "Sn 5s": 14, "Sn 5p": 9, "Te 5s": 2, "the rest": 3}, "states_at_the_fermi_level_per_eV_per_atom_of_its_element": {"Y 4d": 0.044, "Sn 5s": 0.043, "Sn 5p": 0.029, "Te 5s": 0.002, "Te 5p": 0.057}}, "structure": {"cell": {"a": 18.605, "b": 4.51, "c": 8.158, "beta": 104.19}, "sites": [["Y", "4i", 0.2191, 0, 0.2472], ["Sn", "4i", 0.4528, 0, 0.3042], ["Te", "4i", 0.0354, 0, 0.1743], ["Te", "4i", 0.1692, 0, 0.5793], ["Te", "4i", 0.3333, 0, 0.009]], "relaxed_in": "r²SCAN+rVV10", "starting_structure": "a calculated one from the Alexandria database"}, "ground_state": {"method": "r²SCAN+rVV10", "program": "our DFT code", "energy_above_hull_meV_per_atom": 71, "magnetic_order": "none"}, "notes_on_the_results": {"notes": ["Part of Y 4d lies far down, among the s bands, which pull its lower mark down to −9.6 eV, and can pull its centre too, which comes out at −3.10 eV, so neither is given as a value.", "Part of Sn 5p lies far down, among the s bands, which pull its lower mark down to −10.3 eV, and can pull its centre too, which comes out at −3.87 eV, so neither is given as a value.", "Within 1.5 eV of the Fermi level the density of states, per eV and atom and averaged over about 0.1 eV, is highest (0.97) at the upper end of that range. Within 1.5 eV of the Fermi level it is lowest (0.042) at +0.10 eV.", "The remaining notes are on the crystal's structure and ground state.", "The ground state's bands, in r²SCAN+rVV10, touch or overlap only slightly, and that functional can close a real gap."]}, "run_times": {"this_property": ["Our DFT code, r²SCAN+rVV10 single point with density of states (10 atoms, 320 k-points, 2,025-point k-mesh for the density of states): 1.7 min on 16 vCPUs (AMD EPYC)."]}}